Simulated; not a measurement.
{"formula": "Cu4CdZnSn2S8", "space_group": "P-42m", "property": "barrier to an ion's migration", "of": {"ion": "Cu", "charge": 1, "mechanism": "vacancy", "path": "the easiest"}, "method": {"name": "r²SCAN in a supercell, on paths from nudged elastic bands in the learned potential PET-MAD", "program": "The DFT code, with UPET 0.3.1 and ASE 3.30 for the paths", "known_error": ""}, "notes": ["The barrier is the least energy, above the lowest form of one isolated vacancy, at which the hops that were found join into an endless path. The energy to make the vacancy, its binding to other defects, and zero-point motion are left out.", "The supercell has 64 atoms and repeats every 11.0 Å, with the crystal's lattice held. The vacancy is made by removing Cu⁺, against a uniform background charge, so no polaron goes with it.", "The potential's own figures, the neighbours at the saddle and the size corrections come from structures that the learned potential PET-MAD relaxed and DFT didn't. The potential was trained on r²SCAN, and has no notion of charge.", "Each energy has its own size correction, for the strain between the defect and its periodic copies, which the potential finds in a cell of 320 atoms.", "The search follows a limited number of forms and hops, and can miss a lower path.", "Fixed settings of the search for hops, unless a run says otherwise: BFGS relaxes the defect's forms to 0.015 eV/Å or for 150 steps, whichever comes first. Each hop is first relaxed halfway along, in up to 5 of the roomiest ways past the atoms in between. Only hops that may bear on a barrier, and a few more, get a band, by one of those ways. Another way gets one only if its middle lies below that band's top, so a lower way can be missed. A band starts with 5 to 9 images between its ends, and has springs of 1 eV/Å² and the improved tangent. FIRE moves it to 0.3 eV/Å or for 25 steps, and then, with its top image climbing and looser limits for the others, to 0.04 eV/Å or for 80 steps. A band that passes a resting place is split there. A top image that hasn't settled is then moved on its own, by BFGS. A hop is given up if its ends relax to other places, if over 0.12 eV/Å is left on its top image, or if an atom jumps over 2.2 Å between images. In a larger cell BFGS relaxes each form and saddle to 0.01 eV/Å or for 110 steps, with a saddle kept from moving along its unstable mode, or along its band if none is found. It counts as lost there if its fastest atom's distance to one of its 4 nearest neighbours changes by over 0.3 Å. Any band still running 120 minutes into the search is stopped, and so is any relaxation at 180 minutes.", "Fixed settings of the denser bands in PET-MAD: up to 12 hops that still have no saddle, and may decide the easiest path or the barrier that was asked for, get such bands from two starts, and keep the lower. Those have 7 to 35 images between their ends, whatever number the run has set, and springs of 5 eV/Å². FIRE moves them whole for up to 250 steps, and only then do their top images climb, by BFGS. They are given up 220 minutes into the search, and in this potential the search's other two limits on time are 180 minutes longer than usual.", "Fixed settings of DFT's correction of a hop: it takes up to 10 quasi-Newton steps, which start from the potential's force constants and move no atom over 0.2 Å. They end once the next is predicted to change the energy by under 0.02 eV, or 0.06 after the last that is allowed, and that change is added. A saddle whose first forces reach 0.15 eV/Å (rms) is also tested by a step off it, if any step is left.", "The values leave out spin–orbit coupling.", "The remaining notes are on the crystal's structure and ground state.", "r²SCAN puts Cu's and Ag's filled d levels too high, so such a compound's gap is typically 0.6 to 1.1 eV too narrow, and can close."], "structure": {"cell": {"a": 5.488, "c": 10.894}, "sites": [["Cu", "4m", 0, 0.5, 0.256], ["Cd", "1a", 0, 0, 0], ["Zn", "1b", 0.5, 0.5, 0.5], ["Sn", "1c", 0, 0, 0.5], ["Sn", "1d", 0.5, 0.5, 0], ["S", "4n", 0.2569, 0.2569, 0.142], ["S", "4n", 0.2558, 0.2558, 0.6303]], "relaxed_in": "r²SCAN", "starting_structure": "a calculated one from the Materials Project"}, "values": {"barrier_eV": 1.09, "path_crosses_the_crystal": "along ⟨110⟩, or along a like direction in a separate row", "hops_calculated_in_DFT": [{"between": "two Cu sites", "length_Å": 3.88, "direction": "along ⟨110⟩", "saddle_above_the_lowest_form_eV": 1.09}, {"between": "two Cu sites", "length_Å": 3.88, "direction": "along ⟨110⟩", "saddle_above_the_lowest_form_eV": 1.12}], "neighbours_of_the_moving_ion": {"at_the_limiting_saddle": "3 S at 2.14 to 2.33 Å and 1 Sn at 2.85 Å", "nearest_other_atom_there": "S at 3.26 Å", "nearest_S_there_had_they_not_moved": "1.88 to 2.42 Å", "nearest_S_when_it_is_on_its_lattice_site": "4 at 2.30 Å"}, "size_correction_in_the_barrier_eV": -0.03, "by_the_learned_potential_alone": {"barrier_eV": 1.1, "energies_along_the_limiting_hop_without_size_correction_eV": [0.0, 0.15, 0.44, 0.97, 1.13, 0.97, 0.44, 0.13, 0.0], "limiting_hop_bows_by_Å": 0.9}}, "ground_state": {"method": "r²SCAN", "program": "dft", "energy_above_hull_meV_per_atom": 10, "magnetic_order": "none"}, "notes_on_the_results": {"notes": ["For the lowest vacancy, the limiting saddle and the other saddle, DFT's energy is that of a structure which the potential relaxed and DFT didn't, since DFT's forces on it were already small.", "On the potential's vacancy and saddle, r²SCAN found forces of 0.03 eV/Å (rms), for which the change from relaxing, under 0.02 eV, was only estimated.", "Of 6 candidate hops, the potential has a finished band for each. With no correction for the cell's size, it has the limiting hop's top at 1.13 eV. The lowest hops that this calculation left to the potential are one of 5.32 Å along c, with its top at 1.32 eV; one of 5.49 Å along a, at 1.37 eV; one of 5.58 Å along c, at 1.40 eV.", "By the potential alone, on structures that it relaxed and with its size corrections, joining hops into one network in the ab plane takes no more than its own easiest path.", "Joining hops into one network in all three directions takes 1.36 eV, by a calculation that rests partly on structures which only the potential relaxed.", "In the supercell the potential has 1.13 eV for the saddle that limits its own easiest path, and on the same structures, with no atom moved, a second potential, PET-OMat, has 1.15 eV."]}, "run_times": {"this_property": ["The learned potential PET-MAD, relaxations and nudged elastic bands for a vacancy's hops, then single points of the smaller cell in PET-OMat (63 atoms, at least 6 paths, minima and saddles relaxed again with 319 atoms): 3.1 min on 16 vCPUs (AMD EPYC).", "The learned potential PET-MAD, finite-difference Hessian to precondition DFT's steps, 3 runs (63 atoms): 40 to 68 s each on 4 vCPUs (AMD EPYC), summing to 2.9 min.", "r²SCAN single point, 3 runs (63 atoms, 9 k-points, charged cell): 17 to 49 s each on 16 vCPUs, summing to 86 s.", "Together these used 84 vCPU-minutes."]}}